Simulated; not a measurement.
{"formula": "SbTeBr", "space_group": "P3m1", "property": "relaxed structure and formation energy", "method": {"name": "r²SCAN+rVV10", "program": "dft", "known_error": "On layered crystals in our tests, it missed measured formation enthalpies by 0.08 eV per atom and volumes by 1.9% on average. Its competing phases and elements may have used any of our builds. Put on one zero, their energies agreed within 0.13 meV per atom in nine of ten, but about one magnetic run in fifty ended in another state."}, "notes": ["A learned potential took the relaxation's first steps, and DFT finished it. No distortion of lower symmetry was looked for, except any that an order of spins or orbitals brings, so the crystal may be unstable against one.", "The values with spin–orbit coupling rest on a further run, with no atom moved. All the others leave it out.", "The hull is built from a list of measured and predicted phases of these elements, in the same method. Most of those were relaxed by a learned potential and then loosely by DFT, which in a few left the potential's cell as it was.", "The formation energy is relative to rhombohedral Sb, trigonal Te and solid Br₂.", "With spin–orbit coupling a gap in r²SCAN+rVV10 is usually too narrow, so it needn't be nearer the real one than the gap without."], "caution": "Some of these results are doubtful; see the notes after them.", "values": {"formation_energy_eV_per_atom": -0.392, "energy_above_hull_meV_per_atom": 0, "cohesive_energy_eV_per_atom": 2.65, "band_gap_eV": 0.99, "gap_is_direct": true, "least_direct_gap_eV": 0.99, "density_g_per_cm3": 5.5, "volume_Å3_per_atom": 33.14, "magnetic_order": "none", "formation_energy_with_spin_orbit_eV_per_atom": -0.383, "band_gap_with_spin_orbit_eV": 0.72, "least_direct_gap_with_spin_orbit_eV": 0.75, "dimensions_of_bonding": 2, "is_polar": true, "nearest_neighbours_Å": {"Sb–Te": 2.96, "Sb–Br": 3.05}, "neighbours": {"Sb": "3 Te at 2.96 Å and 3 Br at 3.05 Å", "Te": "3 Sb at 2.96 Å", "Br": "3 Sb at 3.05 Å"}, "lowest_mixture_of_other_formulas": [{"formula": "Sb2Te3", "space_group": "R-3m", "share_of_atoms": 0.556, "formation_energy_eV_per_atom": -0.128, "structure_is_from": "the Materials Project"}, {"formula": "SbBr3", "space_group": "Pnma", "share_of_atoms": 0.444, "formation_energy_eV_per_atom": -0.663, "structure_is_from": "the Materials Project"}], "energy_above_that_mixture_meV_per_atom": -26}, "structure": {"cell": {"a": 4.18, "c": 6.572}, "sites": [["Sb", "1a", 0, 0, 0], ["Te", "1b", "1/3", "2/3", 0.2598], ["Br", "1c", "2/3", "1/3", 0.7159]], "relaxed_in": "r²SCAN+rVV10", "before_relaxation": {"source": "a calculated one, made by putting other elements into a structure from the Materials Project or the Crystallography Open Database and relaxing it with the learned potential PET-OMat", "space_group": "P3m1", "cell": {"a": 4.25, "c": 7.204}, "sites": [["Sb", "1a", 0, 0, 0], ["Te", "1b", "1/3", "2/3", 0.2363], ["Br", "1c", "2/3", "1/3", 0.7481]]}}, "notes_on_the_results": {"notes": ["Through its 3 Te and 3 Br, Sb shares edges with 6 Sb.", "The strongest bonds, judged by their lengths, form layers, and the shortest contact between those is Te–Br at 3.85 Å.", "Another structure of this formula, one built by analogy with a form of SbSeBr, in space group Pnma, whose strongest bonds, judged by their lengths, form chains, lies 10 meV per atom above the crystal.", "The relaxed crystal is itself among the listed phases, one built by analogy with a form of BiTeBr.", "No moments survive from a start with parallel spins.", "The band gap is direct, at A.", "At its size, the gap in r²SCAN+rVV10 is typically 20 to 40% too narrow, by our tests, and can be under half the real one."]}, "run_times": {"relaxation_and_ground_state": ["r²SCAN+rVV10 single point, 2 runs (3 atoms): 4 s (108 k-points, spin-polarised) and 8 s (144 k-points) on 4 vCPUs (Intel Xeon).", "r²SCAN+rVV10 relaxation, 3 runs (3 atoms): from 4 s (240 k-points, 3 steps) to 8 s (108 k-points, 7 steps) on 4 vCPUs, summing to 19 s.", "r²SCAN+rVV10 single point with band energies, 2 runs (3 atoms, 288 k-points): 8 s (bands at 173 k-points) and 8 s (bands at 4 k-points) on 4 vCPUs.", "r²SCAN+rVV10+SOC single point with band energies, 2 runs (3 atoms, 144 k-points): 6 s (bands at 9 k-points) and 17 s (with a search for the band edges over many further k-points) on 4 vCPUs.", "Together these used 4.7 vCPU-minutes."]}}